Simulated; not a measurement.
{"formula": "Cs2K3OsO6", "space_group": "C2/m", "property": "band gap", "method": {"name": "HSE06, without phonons or spin–orbit coupling", "program": "dft", "known_error": "In our one test on a magnet of a 4d or 5d metal HSE06's gap was about 2 eV wider than the measured one, and in 44 magnetic insulators of 3d metals it missed by 0.7 eV on average."}, "notes": ["Whether the gap is direct is judged in the zone of the magnetic cell, which is twice as large as the crystal's primitive cell and folds its bands.", "Spin–orbit coupling, which is left out, may change this gap.", "An atomic sphere holds only a third to three quarters of a 4d or 5d ion's spin.", "The remaining notes are on the crystal's structure and ground state.", "The magnetic orders were compared without spin–orbit coupling, which is strong on Os, and can change which is lowest.", "r²SCAN can choose the wrong magnetic order, or give one to a crystal that really has none."], "caution": "Some of these results are doubtful; see the notes after them.", "structure": {"cell": {"a": 6.791, "b": 12.009, "c": 6.145, "beta": 111.74}, "sites": [["Cs", "4g", 0, 0.1695, 0], ["K", "2c", 0, 0, 0.5], ["K", "4h", 0, 0.3512, 0.5], ["Os", "2b", 0, 0.5, 0], ["O", "4i", 0.3326, 0, 0.1814], ["O", "8j", 0.1787, 0.3868, 0.2005]], "relaxed_in": "r²SCAN", "starting_structure": "a calculated one from the Alexandria database"}, "values": {"band_gap_eV": 1.42, "gap_type": "indirect", "least_direct_gap_eV": 1.46, "band_gap_with_spin_orbit_eV": null, "sizes_of_the_largest_moments_within_atomic_spheres_μB": {"Os": 0.42}}, "ground_state": {"method": "r²SCAN", "program": "dft", "energy_above_hull_meV_per_atom": 29, "band_gap_eV": 0.24, "band_gap_with_spin_orbit_eV": 0.22, "magnetic_order": "antiferromagnetic"}, "notes_on_the_results": {"notes": ["HSE06 can hold up moments and open a false gap in a compound of a 4d or 5d metal that is really a metal, as many ruthenates and molybdates are.", "HSE06 with spin–orbit coupling isn't set up here for magnets. The change that the coupling makes in r²SCAN would leave a gap of 1.40 eV, but what it does to this partly filled shell there needn't hold in HSE06."]}, "run_times": {"this_property": ["HSE06 single point with band energies, 2 runs (24 atoms, 18 k-points, spin-polarised): 85 s (bands at 8 k-points) and 2.3 min (bands at 10 k-points) on 16 vCPUs (Intel Xeon)."]}}